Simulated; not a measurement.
{"formula": "HfTi4Sn", "space_group": "P6/mmm", "property": "electric field gradients and quadrupole couplings", "method": {"name": "r²SCAN", "program": "dft", "known_error": "In our tests on 74 crystals, none a known magnet or with a U, 83 quadrupole couplings lay typically 10% from the measured ones, but small ones can be far off, and in four salts with nearly degenerate d orbitals Fe's Mössbauer splittings were mostly 1.6 to 3 times too large."}, "notes": ["The gradients are for atoms at rest. Vzz is the tensor's principal value of largest size. A coupling is the size of eQVzz/h, for the isotope's tabulated quadrupole moment Q (Stone, IAEA, INDC(NDS)-0833, 2021).", "Spin–orbit coupling is left out, which can move the gradients at and beside Hf and Sn. In our tests it moved some heavy elements' by next to nothing, and Bi's in Bi₂Se₃ by over half.", "The gradients are those of the magnetic state, whose order, uneven filling of the orbitals or slight distortion can give a site a gradient or an asymmetry that the structure's symmetry forbids. Where it makes a site's atoms differ, the largest is given. An NQR line leaves out the hyperfine field of that order, which would split it."], "caution": "Some of these results are doubtful; see the notes after them.", "structure": {"cell": {"a": 4.723, "c": 5.771}, "sites": [["Hf", "1a", 0, 0, 0], ["Ti", "4h", "1/3", "2/3", 0.2471], ["Sn", "1b", 0, 0, 0.5]], "relaxed_in": "r²SCAN", "starting_structure": "a calculated one from the Alexandria database"}, "values": {"sites": {"Hf": {"Vzz_1e21_V_per_m2": 6.41, "asymmetry": 0.0, "isotope": "177Hf", "quadrupole_coupling_size_MHz": 523, "highest_NQR_line_MHz": 112}, "Ti": {"Vzz_1e21_V_per_m2": 0.68, "asymmetry": 0.0, "Vzz_axis": "along c (towards a neighbouring Ti)", "isotope": "49Ti", "quadrupole_coupling_size_MHz": 4.07, "highest_NQR_line_MHz": 0.871}, "Sn": {"Vzz_1e21_V_per_m2": -7.54, "asymmetry": 0.0}}}, "ground_state": {"method": "r²SCAN", "program": "dft", "energy_above_hull_meV_per_atom": 55, "magnetic_order": "antiferromagnetic"}, "notes_on_the_results": {"notes": ["At Hf and Sn, a coarser mesh of k-points may change the gradient by up to a quarter, or by 0.04 × 10²¹ V/m² where it is small.", "The remaining notes are on the crystal's structure and ground state.", "Only some starts reach its moments, and DFT often gives such a metal moments that the real one lacks, so this one's may not be real."]}, "run_times": {"this_property": ["r²SCAN single point with electric field gradients, 2 runs (6 atoms, spin-polarised): 35 s (2,156 k-points) and 65 s (4,046 k-points) on 16 vCPUs (AMD EPYC)."]}}